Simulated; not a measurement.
{"step": "AlCl3* → AlCl2* + Cl*", "covered_by": "iPr-dad*, 2 in the cell, or 1.2 a nm²", "abbreviations": {"iPr-dad": "1,4-diisopropyl-1,4-diazabutadiene, C8H16N2"}, "face": "NiAl(110)", "about": "Part of a network of reactions for the thermal atomic layer deposition of NiAl on itself. The slab was cut from the crystal at rev-vdW-DF2's lattice (a = 2.881 Å), and is 6.2 Å thick, with its lowest 50% of atoms held and Al and Ni outermost. In rev-vdW-DF2 it had the lowest surface energy of 8 endings of 5 low-index faces that aren't polar, each in its smallest cell, at chemical potentials midway between those of the film's equilibria with its two neighbouring solids. In rev-vdW-DF2's tests of this slab with Cl, CO and an adatom, a finer k-mesh than the energies' moved an energy of adsorption by up to 0.02 eV (1.2%), a wider cell (where the site was the same) by 0.01 eV (1.1%), and more held layers by 0.04 eV (2.9%), where the percentages are of those energies' mean size.", "method": "Plane-wave PAW DFT in our DFT code. rev-vdW-DF2 made the structures and vibrations, from starts that learned potentials proposed, and r²SCAN+rVV10, optB88-vdW and RPBE are single points on those structures. optB88-vdW is close kin to rev-vdW-DF2, so their agreement shows little. RPBE has no dispersion, so it binds large fragments too weakly, to the slab and to each other. A star marks what is adsorbed. Energies are electronic, with no zero-point energy unless they say so. PET-MAD ran with D3 dispersion. The slab is Al56Ni56, with its lowest 56 atoms held, in a cell of 1.64 nm² by 25 Å, with a dipole correction. Its k-mesh is 2×2 shifted for structures and 3×3 for energies, which are extrapolated from a Gaussian smearing of 0.2 eV. Each energy had a search for lower electronic states. rev-vdW-DF2's also tested for a magnet, and the other methods have spin only where it found one. In a bond or a structure the slab's atoms are marked (s) and the layer's (l), and z is from the slab's highest atom under the layer alone. Atoms count as bonded within 1.22 times the sum of their covalent radii plus 0.1 Å, and hollows of different stacking aren't told apart. Wavenumbers are with the slab held still, so by the reduced mass the stretch of a bond to one of its atoms is too low, by up to about half where that atom is much the lighter. The layer is held still too, so the stretch of a heavy atom's bond to one of its light atoms can be several times too low. The layer's copies are spectators, and whatever the equation names is added to them. Every structure has that same count, which stay whole on the slab but are arranged anew, and its energy is taken against the layer alone, as its own search arranged it, which needn't be the lowest way. What is added can squeeze the spectators into the rest of a small cell, which can cost more than on a wide face at this coverage. Only a metal atom that is added, bare or in a complex, may bond to spectators, and not if one of its ligands is their like. Any other bond to one counts as another species, and so as another step. Whether such a layer would form, or last at a process's temperature, isn't tested here. Each reactant and product is at its lowest found, in a cell of its own with the whole layer. But AlCl3* was sought by landing the free molecule, so a lower form may lie behind a barrier. A path may pass through such a form, and the values still count from the given one.", "the_layer_alone_in_rev-vdW-DF2": {"copies_by_their_bonds": {"C to 1 Ni; N to 1 Al; N to 1 Al and 1 Ni": 2}}, "search": "The learned potential PET-MAD began 18 scans and 40 guesses with the bonds half made, tried tops in 64 further arrangements of the spectators, and refined the lowest. DFT tried 3 of its lowest paths, and a lower one may exist. Moves between sites, of the spectators too, are taken to be faster than the step.", "known_errors": ["Against 15 barriers of small molecules on Ru, Rh, Ir and NiAl, derived from measurements (three are those of functionals that match molecular beams, one of them RPBE), the mean absolute error was 0.41 eV (46% of the mean size) in rev-vdW-DF2, 0.50 (55%) in r²SCAN+rVV10, 0.35 (39%) in optB88-vdW and 0.16 (18%) in RPBE. On average rev-vdW-DF2 put the 7 from the gas 0.56 eV (77%) too low, the 5 splittings on the surface 0.29 eV (31%) too low and the 3 recombinations 0.28 eV (22%) too high. In rev-vdW-DF2, 29 differences between them of over 0.2 eV (0.87 on average) were 58% off, and 86% had the right sign. So rev-vdW-DF2 missed our pass mark (0.2 eV and 25%, with differences under 50% off and 85% right in sign). RPBE met it. Trends between faces are barely tested. No measured case had a halogen, a precursor or a large ligand, or was on Mo or a silicide.", "In all 26 whole reactions that were checked against tabulated enthalpies (of metal halides, carbonyls and RuO₄), all four methods put the way from the gaseous precursor to the film too far uphill, by a mean 1.6 to 1.9 eV a molecule (47% to 57% of the mean size). Their spread doesn't show this error, and how it's shared among the steps is unknown.", "That check is of clean faces. Among spectators only two values were checked, water's binding among O on Ru and CO's barrier to burning among O on Rh (with 0.44 of a layer, against the measured 0.5), and the mean absolute error was 0.18 eV (20% of the mean size) in rev-vdW-DF2, 0.33 (37%) in r²SCAN+rVV10, 0.18 (21%) in optB88-vdW and 0.27 (30%) in RPBE. These are too few for a pass.", "A lower arrangement may exist. A fragment that is no step's reactant has seldom had such a start.", "Of 161 random states and tops on covered faces, a search twice as long from another seed found one lower by over 0.1 eV for 29 (18%), by 1.12 eV at most, and only a higher one for 25. It found one for 1 of the 2 that had none.", "In 14 random cases with no spin in the narrower cells, VASP's r²SCAN+rVV10 gave the saddles' heights over their two ends within 0.008 eV of this program's on average (1.0% of their mean size), and 0.04 eV at worst."], "outcome": "The top is a saddle that was converged on DFT's forces, with a negative curvature along its mode. DFT relaxations from its two sides gave the structures before and after it. Those could stop at 0.05 eV/Å, so either may be a shelf and no true minimum.", "top_above_the_reactants_eV": {"covered": {"rev-vdW-DF2": 0.32, "r²SCAN+rVV10": 0.35, "optB88-vdW": 0.33, "RPBE": 0.31, "range": "0.04 eV, 12% of their mean size (0.03 eV without RPBE)"}, "clean": {"rev-vdW-DF2": 0.35, "r²SCAN+rVV10": 0.31, "optB88-vdW": 0.4, "RPBE": 0.47}}, "top_above_the_free_molecule_eV": {"covered": {"rev-vdW-DF2": -1.76, "r²SCAN+rVV10": -1.88, "optB88-vdW": -1.88, "RPBE": -0.3, "range": "1.58 eV, 109% of their mean size (0.12 eV without RPBE)", "signs": "agree"}, "clean": {"rev-vdW-DF2": -1.34, "r²SCAN+rVV10": -1.52, "optB88-vdW": -1.33, "RPBE": -0.32}}, "rise_of_the_top_from_the_clean_face_eV": {"rev-vdW-DF2": -0.42, "r²SCAN+rVV10": -0.36, "optB88-vdW": -0.55, "RPBE": 0.01, "range": "0.56 eV, 167% of their mean size (0.19 eV without RPBE)", "signs": "too near zero to tell"}, "entrance": "PET-MAD pressed the molecule through the layer onto the slab and lifted it off in several ways, and DFT relaxed only the highest point of the lowest one or two, with the height of its centre held and springs that keep its bonds from stretching far, which can raise it. A point whose layer then moved by over 0.8 Å is passed over, so the easiest way in may be lower. It lay 4.9 Å from the slab, and at -0.34 eV against the free molecule in rev-vdW-DF2. So no clear barrier over the gas was seen, but the potential may hide one further in. The layer moved by up to 0.6 Å in that relaxation, so a point further in may lie higher.", "rates": {"about": "By transition-state theory, at kT/h over the highest in free energy of the top and the two sides, with no tunnelling, diffusion or count of equivalent paths. Where two fragments meet, a constant is per site, and is to be multiplied by both coverages. The adsorbate's atoms vibrate harmonically on a rigid slab, with imaginary modes and those under 50 cm⁻¹ raised to that, which understates the entropy of what is loosely bound. They leave out the layer's own vibrations and the entropy of its arrangements. The products apart have no energy here, so no rise to them is counted.", "°C": [200, 300, 400], "forward": {"rev-vdW-DF2_zero_point_change_to_the_top_eV": -0.02, "rev-vdW-DF2_prefactor_over_the_top_at_300_°C_per_s": "7.2e+12", "log10_rate_constant_per_s": {"rev-vdW-DF2": [9.6, 10.2, 10.6], "r²SCAN+rVV10": [9.2, 9.9, 10.4], "optB88-vdW": [9.5, 10.1, 10.5], "RPBE": [9.7, 10.3, 10.7], "range": [0.5, 0.4, 0.3], "range_without_RPBE": [0.4, 0.3, 0.2]}}, "from_the_gas": {"about": "Of an ideal gas that is trapped at every collision, and then either leaves or takes this step, on 15 sites a nm². It assumes a free way to where the path begins, which may be a ready hole in the layer, so the real chance may be orders of magnitude lower.", "collisions_per_site_and_s_at_10_Pa": [7000.0, 6400.0, 5900.0], "log10_chance_per_collision_if_the_way_in_is_free": {"rev-vdW-DF2": [0.0, 0.0, 0.0], "r²SCAN+rVV10": [0.0, 0.0, 0.0], "optB88-vdW": [0.0, 0.0, 0.0], "RPBE": [-0.9, -1.2, -1.4], "range": [0.9, 1.2, 1.4], "range_without_RPBE": [0.0, 0.0, 0.0]}}}, "in_rev-vdW-DF2": {"apart": {"AlCl3*": "Al to 1 Al and 1 Ni; Cl to 1 Al"}, "along_the_path": {"before": {"eV_against_the_top_on_the_structures_mesh": -0.31, "parting_Al1–Cl4_Å": 2.2, "bonded": "Al to 1 Al and 1 Ni; Cl to 1 Al"}, "top": {"eV_against_the_top_on_the_structures_mesh": 0.0, "parting_Al1–Cl4_Å": 3.14, "bonded": "Al to 2 Al and 2 Ni; Cl to 1 Al"}, "after": {"eV_against_the_top_on_the_structures_mesh": -0.1, "parting_Al1–Cl4_Å": 4.81, "bonded": "Al to 2 Al and 2 Ni; Cl to 1 Al and 1 Ni"}}, "at_the_top": {"bonds_to_the_slab_Å": {"Al1–Ni(s)": [2.41, 2.61], "Al1–Al(s)": [2.88, 2.94], "Cl4–Al(s)": [2.29]}, "own_bonds_Å": {"Al1–Cl2": 2.17, "Al1–Cl3": 2.17}, "bader_charge_e": -0.55, "bader_charges_e": {"Al1": 1.88, "Cl2": -0.81, "Cl3": -0.82, "Cl4": -0.79}, "work_function_eV": {"the_layer_alone": 3.62, "with_it": 4.16}, "wavenumbers_cm-1": "62i 36 48 61 89 92 105 114 200 228 429 466", "to_the_nearest_spectators_Å": ["Cl4–H(l) 2.70", "Cl2–H(l) 3.07"], "structure_Å": "Al1 0.00 0.00 1.77; Cl2 -0.21 1.77 3.00; Cl3 0.67 -1.61 3.06; Cl4 -3.07 -0.43 2.26; Al(s) -0.99 1.82 -0.24; Al(s) 1.44 -1.64 -0.20; Ni(s) 1.34 0.83 -0.31; Ni(s) -0.87 -0.66 -0.38; Al(s) -3.30 0.14 0.05; H(l) -4.97 1.48 2.20; H(l) 1.65 3.97 1.93"}}, "notes": ["Some of the clean face's values are from a cell of another width."], "run_times": ["a search for a fragment's layers with the learned potential PET-MAD (268 atoms): 5,467 s on 16 vCPUs (AMD EPYC).", "anneals by molecular dynamics, and relaxations with a learned potential, and not DFT (164 atoms): 91 s on one shared H100.", "relaxations with a learned potential, and not DFT (164 atoms): 1 s on one shared H100.", "rev-vdW-DF2 relaxation of a slab in our DFT code, 4 runs (164 atoms): 470 to 652 s each on 16 vCPUs (AMD EPYC).", "rev-vdW-DF2 single point on a slab in our DFT code, with a search for lower electronic states, 4 runs (164 to 168 atoms): 64 to 937 s each on 16 vCPUs (AMD EPYC, Intel Xeon).", "a search for a fragment's poses with the learned potential PET-MAD (116 atoms): 1,309 s on 16 vCPUs (Intel Xeon).", "a search for a step's saddles with the learned potential PET-MAD, 2 runs (116 to 168 atoms): 1,038 to 1,340 s each on 16 vCPUs (AMD EPYC, Intel Xeon).", "a search for a fragment's poses among spectators with the learned potential PET-MAD (168 atoms): 1,491 s on 16 vCPUs (AMD EPYC).", "rev-vdW-DF2 search for a saddle and its ends in our DFT code, with the learned potential PET-MAD choosing the steps (168 atoms): 3,710 s on 16 vCPUs (Intel Xeon).", "r²SCAN+rVV10 single point on a slab in our DFT code, with a search for lower electronic states, 2 runs (164 to 168 atoms): 257 to 443 s each on 16 vCPUs (AMD EPYC, Intel Xeon).", "optB88-vdW single point on a slab in our DFT code, with a search for lower electronic states, 2 runs (164 to 168 atoms): 161 to 172 s each on 16 vCPUs (Intel Xeon).", "RPBE single point on a slab in our DFT code, with a search for lower electronic states, 2 runs (164 to 168 atoms): 100 to 135 s each on 16 vCPUs (Intel Xeon).", "rev-vdW-DF2 force constants of an adsorbate by finite differences in our DFT code (168 atoms): 536 s on 16 vCPUs (AMD EPYC)."]}